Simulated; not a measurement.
{"formula": "La2GaGe2", "space_group": "C2/m", "property": "relaxed structure and formation energy", "method": {"name": "r²SCAN", "program": "dft", "known_error": "On alloys and other crystals with few anions or none in our tests, it missed measured formation enthalpies by 0.05 eV per atom and volumes by 1.5% on average. Its competing phases and elements may have used one too. Put on one zero, their energies agreed within 0.13 meV per atom in nine of ten, but about one magnetic run in fifty ended in another state."}, "notes": ["A learned potential took the relaxation's first steps, and DFT finished it. No distortion of lower symmetry was looked for, except any that an order of spins or orbitals brings, so the crystal may be unstable against one.", "The hull is built from a list of measured and predicted phases of these elements, in the same method. Most of those were relaxed by a learned potential and then loosely by DFT, which in a few left the potential's cell as it was.", "The states at the Fermi level are averaged over about 0.1 eV.", "A label such as La1 counts that element's sites, in the structure's order.", "The formation energy is relative to double hcp La, α-Ga and diamond Ge."], "values": {"formation_energy_eV_per_atom": -0.876, "energy_above_hull_meV_per_atom": 17, "cohesive_energy_eV_per_atom": 4.57, "band_gap_eV": 0.0, "states_at_fermi_level_per_eV_per_atom": 0.25, "unenhanced_sommerfeld_coefficient_mJ_per_K2_per_mol_of_atoms": 0.58, "density_g_per_cm3": 6.47, "volume_Å3_per_atom": 25.31, "magnetic_order": "none", "dimensions_of_bonding": 3, "is_polar": false, "nearest_neighbours_Å": {"Ga–Ge": 2.49, "Ge–Ge": 2.49, "La–Ga": 3.09, "La–Ge": 3.11}, "neighbours": {"La1": "2 Ga at 3.09 Å, 6 Ge at 3.14 to 3.48 Å and 1 La at 3.33 Å", "La2": "7 Ge at 3.11 to 3.56 Å and 4 Ga (1 at 3.11, 2 at 3.49 and 1 at 3.63 Å)", "Ga": "3 Ge (1 at 2.49 and 2 at 2.55 Å) and 6 La (3 at 3.09 to 3.11 and 3 at 3.49 to 3.63 Å)", "Ge1": "1 Ge at 2.49 Å, 2 Ga at 2.55 Å and 6 La at 3.11 to 3.56 Å", "Ge2": "1 Ga at 2.49 Å and 7 La at 3.14 to 3.46 Å"}, "lowest_mixture_of_other_formulas": [{"formula": "LaGaGe", "space_group": "P3m1", "share_of_atoms": 0.6, "formation_energy_eV_per_atom": -0.86, "structure_is_from": "Alexandria"}, {"formula": "LaGe", "space_group": "Cmcm", "share_of_atoms": 0.4, "formation_energy_eV_per_atom": -0.942, "structure_is_from": "the Materials Project"}], "energy_above_that_mixture_meV_per_atom": 17}, "structure": {"cell": {"a": 11.497, "b": 4.289, "c": 11.003, "beta": 111.1}, "sites": [["La", "4i", 0.0897, 0, 0.4101], ["La", "4i", 0.2982, 0, 0.8538], ["Ga", "4i", 0.4562, 0, 0.2046], ["Ge", "4i", 0.0612, 0, 0.9269], ["Ge", "4i", 0.3406, 0, 0.3578]], "relaxed_in": "r²SCAN", "before_relaxation": {"source": "a calculated one from the Alexandria database", "space_group": "C2/m", "cell": {"a": 11.464, "b": 4.322, "c": 11.069, "beta": 112.33}, "sites": [["La", "4i", 0.0909, 0, 0.4108], ["La", "4i", 0.2984, 0, 0.8535], ["Ga", "4i", 0.4551, 0, 0.2046], ["Ge", "4i", 0.0611, 0, 0.9263], ["Ge", "4i", 0.3416, 0, 0.3604]]}}, "notes_on_the_results": {"notes": ["Another structure of this formula, one built by analogy with a form of La₂InGe₂, in space group P4/mbm, lies 73 meV per atom above the crystal.", "The relaxed crystal is itself among the listed phases, one from Alexandria.", "No lower state came from starting with parallel or opposed spins.", "It has no gap, as the valence and conduction bands overlap, by at least 0.38 eV."]}, "run_times": {"relaxation_and_ground_state": ["The learned potential PET-MAD, first guess at the structure, which DFT may not use (10 atoms): 20 s on 4 vCPUs (Intel Xeon).", "r²SCAN single point, 10 runs: from 9 s (10 atoms, 162 k-points, light settings) to 48 s (10 atoms, 128 k-points, spin-polarised, light settings) on 4 vCPUs, summing to 4.7 min.", "r²SCAN single point, 3 runs (spin-polarised, light settings): from 12 s (10 atoms, 128 k-points) to 21 s (20 atoms, 64 k-points) on 16 vCPUs, summing to 52 s.", "r²SCAN relaxation (10 atoms, 180 k-points, 6 steps): 37 s on 4 vCPUs (Intel Xeon 6975P-C).", "r²SCAN single point with band energies (10 atoms, 180 k-points, bands at 282 k-points): 22 s on 16 vCPUs (AMD EPYC).", "r²SCAN single point with band energies, 2 runs (10 atoms, 180 k-points): 22 s (bands at 45 k-points) and 24 s (bands at 64 k-points) on 4 vCPUs.", "Together these used 45 vCPU-minutes."]}}